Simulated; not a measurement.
{"material": "amorphous Ti₀.₆Hf₀.₄O₂ on GaSb", "family": "amorphous insulators on silicon, germanium and other cubic channels", "design": {"channel": "GaSb", "host": "Ti", "guest": "Hf", "share": 0.4, "nitrogen": 0}, "what": "one periodic stack of amorphous Ti₀.₆Hf₀.₄O₂ and GaSb(001), with two interfaces", "formula": "Ga48Hf20Ti30O112Sb40", "method": "A stack is periodic, with two abrupt interfaces on GaSb(001), and has no native oxide, interlayer, hydrogen or fixed charge. Both of the channel's faces end in Ga. The insulator has just enough extra anions to take the electrons of the faces' cut bonds. The insulator was melted and quenched between the faces by the learned potential PET-MAD, with every mass set to 25 u, under restraints that keep the channel whole, its back bonds free of anions, the anions apart and the film unpolarised. Then r²SCAN relaxed it for up to about eight steps at one k-point, with the channel's inner planes held, and lined up the two sides by the potentials at their atoms. The insulator's edges are medians over 6 cells of the glass alone, which PET-MAD quenched and r²SCAN relaxed. They are from PBE0 with 1/ε∞ of exact exchange, in one snapshot of PET-MAD's zero-point and 300 K vibrations. The channel's edges are HSE06's at r²SCAN's lattice, with the valence edge raised as spin–orbit coupling raises r²SCAN's. The code is our DFT code, but for the channel's lattice and spin–orbit shift and the glass's ε∞, which are VASP's.", "check_against_measurements": {"summary": "This method failed its check, against internal photoemission from one group on 12 channels and photoemission from seven groups on silicon. Between channels, a change in the insulator's conduction edge over the channel's valence edge was 0.68 eV off (root mean square), where 0.5 was allowed and predicting no change gives 0.70. A change of insulator was 0.69 eV off for electrons, against 0.64, and 0.87 for holes, against 0.92. Without silica, both were about twice as far off as predicting no change. Against internal photoemission, the conduction edges of insulators other than silica lay 0.5 eV too low on silicon, on average, and 0.5 eV too high on germanium. Barriers for holes were 0.7 eV too high on average, and Al₂O₃'s and HfO₂'s on silicon 0.9 to 2.3 eV too high. Nine of the alloy channels weren't compared, SiGe among them. The channel's gap, which the barrier for electrons subtracts, is unchecked, as are the density, the permittivity and the bonds.", "properties": {}}, "caveats": ["The potential feels no long-range field, and it sets where the ions near the interface end up, and so the interface's dipole. Melting eight pairs again in r²SCAN moved their mean barriers by up to 0.7 eV, and the standard errors leave that out.", "A stack has a gap if r²SCAN gives it over 0.3 eV at its one k-point. The others are averaged in, and the mean is unsound if they are the majority.", "By our own rule, a cell is partly crystallised if its cations' strongest Bragg peak is over half a perfect crystal's. Glassy ones have 0.15 to 0.4 of it, and some lie between.", "The hybrid's gaps of these glasses can miss those of real films by about 2 eV either way. Silica's is 9.9 eV against a measured 8.9 (Afanas'ev and Stesmans, 2000)."], "this_stack": {"electron_barrier_ev": 0.905, "hole_barrier_ev": 3.493, "r2scan_gap_at_one_k_point_ev": 0.864}, "mean_of_all_stacks": {"electron_barrier_ev": 0.994, "hole_barrier_ev": 3.404, "percent_with_a_gap": 100.0}, "partly_crystallised": false, "strongest_bragg_peak_of_the_cations": 0.276, "mean_atom_of_the_channel_faces": {"bonds_to_insulator_anions": 2.062, "bonds_to_insulator_cations": 0.188, "bonds_along_the_face": 0.0, "share_with_under_four_bonds": 0.0}, "largest_force_left_ev_angstrom": 0.143, "quench_ps": 14.1, "structure_from_learned_potential": {"lattice_angstrom": [[12.272, 0.0, 0.0], [0.0, 12.272, 0.0], [0.0, 0.0, 31.464]], "sites_fractional": [["Ga", 0.995, 0.0171, 0.4945], ["Ga", 0.2828, 0.293, 0.4957], ["Ga", 0.982, 0.4713, 0.4737], ["Ga", 0.2677, 0.7756, 0.477], ["Ga", 0.4614, 0.9716, 0.4901], ["Ga", 0.7773, 0.2964, 0.4845], ["Ga", 0.5191, 0.5416, 0.4927], ["Ga", 0.735, 0.7219, 0.4835], ["Sb", 0.1365, 0.363, 0.4358], ["Sb", 0.3734, 0.1323, 0.4447], ["Sb", 0.122, 0.8959, 0.4394], ["Sb", 0.3787, 0.6268, 0.4372], ["Sb", 0.6179, 0.3879, 0.4413], ["Sb", 0.8734, 0.1347, 0.4417], ["Sb", 0.6196, 0.8748, 0.4419], ["Sb", 0.8775, 0.6276, 0.4342], ["Ga", 0.0014, 0.2455, 0.3897], ["Ga", 0.2546, 0.0094, 0.3909], ["Ga", 0.005, 0.7584, 0.3905], ["Ga", 0.2495, 0.4989, 0.3896], ["Ga", 0.5011, 0.2517, 0.3929], ["Ga", 0.7499, 0.0011, 0.3931], ["Ga", 0.5039, 0.7528, 0.3894], ["Ga", 0.7467, 0.5006, 0.3899], ["Sb", 0.125, 0.125, 0.3413], ["Sb", 0.375, 0.375, 0.3413], ["Sb", 0.125, 0.625, 0.3413], ["Sb", 0.375, 0.875, 0.3413], ["Sb", 0.625, 0.125, 0.3413], ["Sb", 0.875, 0.375, 0.3413], ["Sb", 0.625, 0.625, 0.3413], ["Sb", 0.875, 0.875, 0.3413], ["Ga", 0.0, 0.0, 0.2925], ["Ga", 0.25, 0.25, 0.2925], ["Ga", 0.0, 0.5, 0.2925], ["Ga", 0.25, 0.75, 0.2925], ["Ga", 0.5, 0.0, 0.2925], ["Ga", 0.75, 0.25, 0.2925], ["Ga", 0.5, 0.5, 0.2925], ["Ga", 0.75, 0.75, 0.2925], ["Sb", 0.125, 0.375, 0.2438], ["Sb", 0.375, 0.125, 0.2438], ["Sb", 0.125, 0.875, 0.2438], ["Sb", 0.375, 0.625, 0.2438], ["Sb", 0.625, 0.375, 0.2438], ["Sb", 0.875, 0.125, 0.2438], ["Sb", 0.625, 0.875, 0.2438], ["Sb", 0.875, 0.625, 0.2438], ["Ga", 0.0, 0.25, 0.195], ["Ga", 0.25, 0.0, 0.195], ["Ga", 0.0, 0.75, 0.195], ["Ga", 0.25, 0.5, 0.195], ["Ga", 0.5, 0.25, 0.195], ["Ga", 0.75, 0.0, 0.195], ["Ga", 0.5, 0.75, 0.195], ["Ga", 0.75, 0.5, 0.195], ["Sb", 0.125, 0.125, 0.1463], ["Sb", 0.375, 0.375, 0.1463], ["Sb", 0.125, 0.625, 0.1463], ["Sb", 0.375, 0.875, 0.1463], ["Sb", 0.625, 0.125, 0.1463], ["Sb", 0.875, 0.375, 0.1463], ["Sb", 0.625, 0.625, 0.1463], ["Sb", 0.875, 0.875, 0.1463], ["Ga", 0.0049, 0.9957, 0.0936], ["Ga", 0.2529, 0.2458, 0.0976], ["Ga", 0.9982, 0.5016, 0.0969], ["Ga", 0.2489, 0.7482, 0.0966], ["Ga", 0.5039, 0.9942, 0.0988], ["Ga", 0.759, 0.2425, 0.0969], ["Ga", 0.5032, 0.498, 0.0951], ["Ga", 0.7538, 0.7452, 0.0964], ["Sb", 0.1214, 0.3678, 0.0511], ["Sb", 0.3741, 0.1115, 0.0509], ["Sb", 0.1169, 0.8537, 0.0449], ["Sb", 0.3697, 0.6195, 0.0471], ["Sb", 0.6349, 0.3667, 0.0493], ["Sb", 0.8805, 0.1252, 0.0435], ["Sb", 0.6194, 0.8649, 0.0498], ["Sb", 0.8789, 0.6229, 0.045], ["Ga", 0.9922, 0.2744, 0.9943], ["Ga", 0.2701, 0.9622, 0.0054], ["Ga", 0.0183, 0.6964, 0.9839], ["Ga", 0.2278, 0.4992, 0.0018], ["Ga", 0.4961, 0.2437, 0.0074], ["Ga", 0.7351, 0.9981, 0.0035], ["Ga", 0.4691, 0.7695, 0.0001], ["Ga", 0.7739, 0.4695, 0.9991], ["O", 0.9547, 0.8622, 0.6002], ["O", 0.2554, 0.7446, 0.9249], ["O", 0.9203, 0.5419, 0.6367], ["Hf", 0.1316, 0.6075, 0.7309], ["Ti", 0.1238, 0.3384, 0.6936], ["Ti", 0.3457, 0.8628, 0.8237], ["O", 0.6164, 0.8086, 0.801], ["O", 0.2826, 0.6512, 0.701], ["O", 0.4077, 0.0434, 0.6717], ["O", 0.4775, 0.5789, 0.5534], ["Ti", 0.1442, 0.3522, 0.5803], ["Ti", 0.1559, 0.0149, 0.8337], ["O", 0.1782, 0.4678, 0.697], ["Hf", 0.6301, 0.6826, 0.5761], ["O", 0.264, 0.2617, 0.6852], ["O", 0.0475, 0.9485, 0.8015], ["O", 0.5723, 0.6801, 0.8623], ["O", 0.4697, 0.9493, 0.8217], ["O", 0.223, 0.7138, 0.5309], ["O", 0.8081, 0.9055, 0.9666], ["Ti", 0.8566, 0.8723, 0.5535], ["O", 0.9644, 0.3826, 0.6931], ["O", 0.1227, 0.2847, 0.7487], ["Ti", 0.384, 0.3638, 0.6723], ["Hf", 0.6843, 0.9175, 0.759], ["Hf", 0.9084, 0.9744, 0.8382], ["O", 0.1969, 0.1603, 0.8843], ["O", 0.0127, 0.4055, 0.5695], ["Hf", 0.6254, 0.4571, 0.7414], ["O", 0.9068, 0.5651, 0.862], ["O", 0.7682, 0.0328, 0.7173], ["O", 0.6257, 0.1911, 0.6966], ["Ti", 0.5614, 0.8477, 0.8572], ["O", 0.3826, 0.3917, 0.5204], ["Hf", 0.0499, 0.4996, 0.8359], ["O", 0.3783, 0.146, 0.7474], ["Ti", 0.9589, 0.6997, 0.8921], ["O", 0.2124, 0.4723, 0.8604], ["O", 0.3058, 0.7384, 0.6123], ["O", 0.9239, 0.1439, 0.8299], ["O", 0.2442, 0.9136, 0.7835], ["O", 0.4095, 0.067, 0.9035], ["O", 0.2287, 0.477, 0.5755], ["Ti", 0.8839, 0.4649, 0.7309], ["Hf", 0.445, 0.6121, 0.6797], ["O", 0.7097, 0.2528, 0.5337], ["O", 0.1827, 0.9062, 0.583], ["O", 0.635, 0.0764, 0.9736], ["O", 0.916, 0.8895, 0.5032], ["O", 0.3827, 0.4798, 0.6346], ["Hf", 0.6117, 0.9852, 0.5817], ["Hf", 0.9508, 0.6969, 0.6266], ["O", 0.8416, 0.0464, 0.8929], ["O", 0.6423, 0.8294, 0.7004], ["O", 0.7512, 0.2481, 0.8142], ["Ti", 0.3126, 0.8722, 0.9191], ["Hf", 0.1605, 0.33, 0.8982], ["O", 0.0184, 0.0566, 0.5504], ["O", 0.3938, 0.7422, 0.8021], ["Ti", 0.9133, 0.9287, 0.9312], ["O", 0.3875, 0.3552, 0.9995], ["O", 0.0267, 0.6568, 0.573], ["O", 0.0077, 0.8031, 0.9398], ["O", 0.3029, 0.3098, 0.8044], ["O", 0.0886, 0.3109, 0.6344], ["O", 0.5834, 0.9834, 0.6456], ["Ti", 0.4131, 0.3697, 0.9439], ["Ti", 0.6649, 0.2871, 0.5843], ["O", 0.6163, 0.9479, 0.8902], ["Hf", 0.7051, 0.6865, 0.6789], ["O", 0.5109, 0.7027, 0.9507], ["O", 0.3729, 0.5747, 0.887], ["O", 0.7651, 0.3614, 0.7333], ["O", 0.2211, 0.9958, 0.9491], ["O", 0.2001, 0.2585, 0.5428], ["O", 0.4553, 0.2624, 0.6461], ["O", 0.5886, 0.3105, 0.7713], ["O", 0.6584, 0.1956, 0.8816], ["O", 0.1832, 0.0814, 0.6364], ["O", 0.7422, 0.5005, 0.9437], ["Ti", 0.5954, 0.2783, 0.8298], ["Hf", 0.8825, 0.4625, 0.9174], ["O", 0.4735, 0.4455, 0.7065], ["Ti", 0.1385, 0.9185, 0.7423], ["O", 0.9035, 0.1803, 0.7418], ["Ti", 0.8109, 0.1913, 0.8676], ["O", 0.8946, 0.8336, 0.8748], ["O", 0.6131, 0.1536, 0.6053], ["O", 0.9012, 0.3868, 0.9776], ["O", 0.5235, 0.39, 0.8523], ["Hf", 0.931, 0.39, 0.6256], ["O", 0.0952, 0.7678, 0.7458], ["O", 0.3579, 0.8688, 0.5124], ["O", 0.5093, 0.9512, 0.7409], ["O", 0.38, 0.8801, 0.9766], ["O", 0.5107, 0.0302, 0.5387], ["O", 0.4816, 0.177, 0.8326], ["O", 0.9965, 0.0307, 0.9604], ["O", 0.7632, 0.9812, 0.563], ["Ti", 0.5088, 0.6063, 0.9101], ["Ti", 0.9107, 0.0545, 0.7059], ["O", 0.9518, 0.0694, 0.6515], ["O", 0.3369, 0.3108, 0.8911], ["O", 0.4225, 0.8293, 0.8817], ["O", 0.5486, 0.3835, 0.5809], ["O", 0.1227, 0.147, 0.8039], ["O", 0.7674, 0.7563, 0.5406], ["O", 0.8648, 0.7547, 0.6796], ["O", 0.0967, 0.7109, 0.6599], ["Hf", 0.7259, 0.1997, 0.7498], ["O", 0.2584, 0.4434, 0.9451], ["Hf", 0.5397, 0.6519, 0.7966], ["O", 0.0935, 0.6552, 0.8712], ["O", 0.1382, 0.5531, 0.7872], ["O", 0.5686, 0.8248, 0.5781], ["Ti", 0.2655, 0.0965, 0.6817], ["O", 0.7814, 0.9762, 0.8037], ["O", 0.7539, 0.5502, 0.7097], ["O", 0.6176, 0.089, 0.7767], ["O", 0.499, 0.2375, 0.947], ["O", 0.1747, 0.0725, 0.7276], ["O", 0.5564, 0.6309, 0.726], ["O", 0.7832, 0.3361, 0.6143], ["O", 0.6538, 0.5362, 0.7922], ["O", 0.9833, 0.9276, 0.7212], ["O", 0.9632, 0.605, 0.73], ["O", 0.1417, 0.607, 0.9732], ["Hf", 0.0553, 0.004, 0.6062], ["Ti", 0.3497, 0.1622, 0.8681], ["Ti", 0.2488, 0.1979, 0.7743], ["Ti", 0.9341, 0.7716, 0.7303], ["O", 0.861, 0.3112, 0.8912], ["Ti", 0.5397, 0.1369, 0.6583], ["O", 0.3037, 0.0873, 0.8188], ["O", 0.8761, 0.3968, 0.4991], ["O", 0.0648, 0.3326, 0.8433], ["Ti", 0.4196, 0.4529, 0.5719], ["Hf", 0.9971, 0.2539, 0.7916], ["O", 0.0543, 0.0072, 0.8806], ["O", 0.5717, 0.6354, 0.6393], ["Ti", 0.2846, 0.8211, 0.5652], ["Ti", 0.5039, 0.903, 0.6869], ["O", 0.0837, 0.2347, 0.9466], ["O", 0.9293, 0.6207, 0.94], ["Ti", 0.1087, 0.0806, 0.9288], ["O", 0.8173, 0.7996, 0.7585], ["O", 0.9474, 0.4211, 0.7825], ["O", 0.7609, 0.6905, 0.6169], ["Ti", 0.4712, 0.0711, 0.7834], ["O", 0.5125, 0.4745, 0.9383], ["O", 0.0939, 0.5465, 0.5009], ["O", 0.2166, 0.8945, 0.6901], ["O", 0.0564, 0.4572, 0.9088], ["Hf", 0.2094, 0.5893, 0.9115], ["Ti", 0.2392, 0.7629, 0.6646], ["O", 0.2392, 0.9107, 0.8663], ["Hf", 0.3691, 0.4403, 0.8365], ["O", 0.4237, 0.7839, 0.6767], ["Ti", 0.1393, 0.5914, 0.5495], ["Hf", 0.5718, 0.0954, 0.9182], ["O", 0.4275, 0.5319, 0.7929], ["O", 0.6367, 0.6272, 0.5107]]}, "structure_after_r2scan": {"lattice_angstrom": [[12.272, 0.0, 0.0], [0.0, 12.272, 0.0], [0.0, 0.0, 31.464]], "sites_fractional": [["Ga", 0.0035, 0.0113, 0.4942], ["Ga", 0.279, 0.2897, 0.4943], ["Ga", 0.9768, 0.4707, 0.473], ["Ga", 0.2637, 0.7668, 0.4828], ["Ga", 0.4526, 0.9664, 0.4941], ["Ga", 0.7797, 0.2969, 0.4843], ["Ga", 0.5202, 0.544, 0.4914], ["Ga", 0.7333, 0.7249, 0.4835], ["Sb", 0.1339, 0.3647, 0.4357], ["Sb", 0.3716, 0.1284, 0.4461], ["Sb", 0.1264, 0.8894, 0.441], ["Sb", 0.3758, 0.6275, 0.4384], ["Sb", 0.6197, 0.3888, 0.4417], ["Sb", 0.8772, 0.1331, 0.4434], ["Sb", 0.6149, 0.876, 0.4441], ["Sb", 0.8734, 0.6278, 0.4343], ["Ga", 0.0007, 0.2441, 0.3895], ["Ga", 0.2537, 0.008, 0.3911], ["Ga", 0.0041, 0.7568, 0.3907], ["Ga", 0.2488, 0.4988, 0.3893], ["Ga", 0.5008, 0.2505, 0.3934], ["Ga", 0.75, 0.0015, 0.3939], ["Ga", 0.503, 0.7533, 0.3899], ["Ga", 0.7458, 0.5006, 0.3889], ["Sb", 0.125, 0.125, 0.3413], ["Sb", 0.375, 0.375, 0.3413], ["Sb", 0.125, 0.625, 0.3413], ["Sb", 0.375, 0.875, 0.3413], ["Sb", 0.625, 0.125, 0.3413], ["Sb", 0.875, 0.375, 0.3413], ["Sb", 0.625, 0.625, 0.3413], ["Sb", 0.875, 0.875, 0.3413], ["Ga", 0.0, 0.0, 0.2925], ["Ga", 0.25, 0.25, 0.2925], ["Ga", 0.0, 0.5, 0.2925], ["Ga", 0.25, 0.75, 0.2925], ["Ga", 0.5, 0.0, 0.2925], ["Ga", 0.75, 0.25, 0.2925], ["Ga", 0.5, 0.5, 0.2925], ["Ga", 0.75, 0.75, 0.2925], ["Sb", 0.125, 0.375, 0.2438], ["Sb", 0.375, 0.125, 0.2438], ["Sb", 0.125, 0.875, 0.2438], ["Sb", 0.375, 0.625, 0.2438], ["Sb", 0.625, 0.375, 0.2438], ["Sb", 0.875, 0.125, 0.2438], ["Sb", 0.625, 0.875, 0.2438], ["Sb", 0.875, 0.625, 0.2438], ["Ga", 0.0, 0.25, 0.195], ["Ga", 0.25, 0.0, 0.195], ["Ga", 0.0, 0.75, 0.195], ["Ga", 0.25, 0.5, 0.195], ["Ga", 0.5, 0.25, 0.195], ["Ga", 0.75, 0.0, 0.195], ["Ga", 0.5, 0.75, 0.195], ["Ga", 0.75, 0.5, 0.195], ["Sb", 0.125, 0.125, 0.1463], ["Sb", 0.375, 0.375, 0.1463], ["Sb", 0.125, 0.625, 0.1463], ["Sb", 0.375, 0.875, 0.1463], ["Sb", 0.625, 0.125, 0.1463], ["Sb", 0.875, 0.375, 0.1463], ["Sb", 0.625, 0.625, 0.1463], ["Sb", 0.875, 0.875, 0.1463], ["Ga", 0.003, 0.997, 0.0937], ["Ga", 0.2524, 0.2463, 0.0978], ["Ga", 0.9976, 0.5023, 0.0974], ["Ga", 0.248, 0.7486, 0.0964], ["Ga", 0.5031, 0.9953, 0.0988], ["Ga", 0.7579, 0.2434, 0.0971], ["Ga", 0.5022, 0.4993, 0.0952], ["Ga", 0.7528, 0.7461, 0.0963], ["Sb", 0.121, 0.3692, 0.0511], ["Sb", 0.3739, 0.1141, 0.0501], ["Sb", 0.1146, 0.8547, 0.0443], ["Sb", 0.3684, 0.6203, 0.0462], ["Sb", 0.6335, 0.368, 0.0489], ["Sb", 0.8791, 0.127, 0.0429], ["Sb", 0.6178, 0.8662, 0.0492], ["Sb", 0.8779, 0.6229, 0.045], ["Ga", 0.9899, 0.2778, 0.995], ["Ga", 0.267, 0.9661, 0.0061], ["Ga", 0.0169, 0.7, 0.9844], ["Ga", 0.2268, 0.4995, 0.0016], ["Ga", 0.4925, 0.25, 0.007], ["Ga", 0.7329, 0.0013, 0.0036], ["Ga", 0.4662, 0.7722, 0.9999], ["Ga", 0.7726, 0.4717, 0.9998], ["O", 0.9461, 0.8632, 0.6011], ["O", 0.2481, 0.7489, 0.9247], ["O", 0.913, 0.5453, 0.6385], ["Hf", 0.1245, 0.6159, 0.7296], ["Ti", 0.1167, 0.343, 0.6924], ["Ti", 0.3381, 0.8688, 0.8242], ["O", 0.61, 0.8165, 0.8004], ["O", 0.2708, 0.6614, 0.6977], ["O", 0.4055, 0.0486, 0.6721], ["O", 0.4703, 0.5809, 0.5506], ["Ti", 0.1476, 0.3538, 0.5796], ["Ti", 0.151, 0.0229, 0.8337], ["O", 0.1661, 0.4743, 0.696], ["Hf", 0.6276, 0.686, 0.5751], ["O", 0.2584, 0.2686, 0.6845], ["O", 0.0416, 0.9567, 0.8019], ["O", 0.5645, 0.6842, 0.8603], ["O", 0.4614, 0.9559, 0.8218], ["O", 0.2173, 0.7019, 0.5368], ["O", 0.8045, 0.908, 0.9661], ["Ti", 0.8542, 0.8769, 0.5522], ["O", 0.957, 0.3828, 0.6912], ["O", 0.115, 0.2891, 0.747], ["Ti", 0.3806, 0.3693, 0.6711], ["Hf", 0.6788, 0.9248, 0.7588], ["Hf", 0.9031, 0.98, 0.8382], ["O", 0.193, 0.1634, 0.8835], ["O", 0.0254, 0.4347, 0.5703], ["Hf", 0.6178, 0.4629, 0.7396], ["O", 0.902, 0.5695, 0.862], ["O", 0.7612, 0.0381, 0.7157], ["O", 0.6192, 0.1965, 0.6964], ["Ti", 0.5534, 0.8515, 0.8564], ["O", 0.3806, 0.3841, 0.5203], ["Hf", 0.0448, 0.5048, 0.8352], ["O", 0.3738, 0.1527, 0.7467], ["Ti", 0.9539, 0.7033, 0.8918], ["O", 0.2068, 0.4762, 0.8595], ["O", 0.324, 0.7102, 0.6159], ["O", 0.9202, 0.1492, 0.8296], ["O", 0.2354, 0.9217, 0.7852], ["O", 0.4067, 0.0719, 0.9039], ["O", 0.2329, 0.4738, 0.5737], ["Ti", 0.8768, 0.4682, 0.7291], ["Hf", 0.4311, 0.6234, 0.6746], ["O", 0.7051, 0.2521, 0.5321], ["O", 0.1882, 0.8676, 0.6034], ["O", 0.6335, 0.0777, 0.9722], ["O", 0.9142, 0.8905, 0.5019], ["O", 0.3784, 0.4819, 0.6331], ["Hf", 0.6104, 0.9913, 0.5811], ["Hf", 0.9336, 0.7012, 0.626], ["O", 0.8361, 0.0525, 0.8926], ["O", 0.6389, 0.837, 0.7011], ["O", 0.7476, 0.254, 0.8132], ["Ti", 0.3066, 0.8762, 0.9199], ["Hf", 0.1556, 0.3341, 0.8976], ["O", 0.0361, 0.0371, 0.5517], ["O", 0.3892, 0.7496, 0.8023], ["Ti", 0.9101, 0.9312, 0.9311], ["O", 0.3847, 0.3618, 0.9982], ["O", 0.0119, 0.6607, 0.573], ["O", 0.0031, 0.8064, 0.9397], ["O", 0.2972, 0.3199, 0.8011], ["O", 0.0834, 0.3128, 0.6325], ["O", 0.5808, 0.9889, 0.6448], ["Ti", 0.4103, 0.3743, 0.9427], ["Ti", 0.6642, 0.2918, 0.5823], ["O", 0.6115, 0.9512, 0.8888], ["Hf", 0.6923, 0.6911, 0.6789], ["O", 0.5053, 0.7079, 0.9491], ["O", 0.3665, 0.5784, 0.8866], ["O", 0.7582, 0.3662, 0.7317], ["O", 0.2163, 0.0005, 0.9499], ["O", 0.1904, 0.2589, 0.5408], ["O", 0.449, 0.2646, 0.6447], ["O", 0.5843, 0.316, 0.7705], ["O", 0.6538, 0.2005, 0.8806], ["O", 0.1853, 0.0799, 0.6357], ["O", 0.7398, 0.5046, 0.9446], ["Ti", 0.5906, 0.2838, 0.8288], ["Hf", 0.8786, 0.467, 0.9179], ["O", 0.4661, 0.4516, 0.7054], ["Ti", 0.1304, 0.9227, 0.7428], ["O", 0.8974, 0.1833, 0.741], ["Ti", 0.8064, 0.1964, 0.8671], ["O", 0.8916, 0.8387, 0.8745], ["O", 0.6138, 0.1592, 0.6049], ["O", 0.8999, 0.3904, 0.9776], ["O", 0.5184, 0.3952, 0.8511], ["Hf", 0.9306, 0.3975, 0.6239], ["O", 0.0855, 0.7731, 0.7476], ["O", 0.3529, 0.8594, 0.5199], ["O", 0.5059, 0.9606, 0.7415], ["O", 0.3751, 0.8826, 0.9769], ["O", 0.5014, 0.0334, 0.5411], ["O", 0.4759, 0.1838, 0.8321], ["O", 0.9925, 0.0339, 0.9605], ["O", 0.7608, 0.9869, 0.5607], ["Ti", 0.5028, 0.6114, 0.9087], ["Ti", 0.9041, 0.0576, 0.7051], ["O", 0.9541, 0.0661, 0.6511], ["O", 0.333, 0.315, 0.8895], ["O", 0.416, 0.8341, 0.8819], ["O", 0.55, 0.3896, 0.58], ["O", 0.1177, 0.1537, 0.803], ["O", 0.7677, 0.7581, 0.5411], ["O", 0.8527, 0.76, 0.6806], ["O", 0.0813, 0.7149, 0.6608], ["Hf", 0.7206, 0.2042, 0.7492], ["O", 0.2535, 0.4444, 0.9441], ["Hf", 0.5336, 0.6591, 0.794], ["O", 0.0886, 0.6583, 0.8711], ["O", 0.1307, 0.5599, 0.7861], ["O", 0.5701, 0.8295, 0.5776], ["Ti", 0.2646, 0.1049, 0.6813], ["O", 0.7799, 0.9843, 0.8017], ["O", 0.7454, 0.5554, 0.7086], ["O", 0.6136, 0.0961, 0.7778], ["O", 0.4959, 0.2425, 0.9464], ["O", 0.1735, 0.0767, 0.7265], ["O", 0.5468, 0.6378, 0.7231], ["O", 0.7863, 0.3408, 0.6107], ["O", 0.6462, 0.5426, 0.7902], ["O", 0.9755, 0.9323, 0.7222], ["O", 0.9564, 0.6089, 0.7292], ["O", 0.1389, 0.608, 0.973], ["Hf", 0.0591, 0.9924, 0.609], ["Ti", 0.3458, 0.166, 0.8684], ["Ti", 0.2434, 0.205, 0.7731], ["Ti", 0.9248, 0.7742, 0.7307], ["O", 0.857, 0.3158, 0.8909], ["Ti", 0.5369, 0.1424, 0.6568], ["O", 0.2996, 0.0964, 0.8177], ["O", 0.8806, 0.392, 0.5029], ["O", 0.0597, 0.3382, 0.8419], ["Ti", 0.4164, 0.4537, 0.5695], ["Hf", 0.991, 0.2589, 0.791], ["O", 0.0486, 0.014, 0.8806], ["O", 0.5643, 0.6424, 0.6372], ["Ti", 0.2895, 0.796, 0.5715], ["Ti", 0.501, 0.9117, 0.6869], ["O", 0.0805, 0.2385, 0.9464], ["O", 0.9278, 0.6241, 0.9401], ["Ti", 0.1041, 0.0849, 0.9291], ["O", 0.8105, 0.8013, 0.7602], ["O", 0.9399, 0.4254, 0.7805], ["O", 0.7557, 0.6912, 0.6174], ["Ti", 0.465, 0.077, 0.783], ["O", 0.5089, 0.4804, 0.9375], ["O", 0.0847, 0.5567, 0.4993], ["O", 0.2067, 0.8918, 0.6922], ["O", 0.0527, 0.4605, 0.9082], ["Hf", 0.2037, 0.5921, 0.9114], ["Ti", 0.2197, 0.7708, 0.6593], ["O", 0.2353, 0.9214, 0.8674], ["Hf", 0.3635, 0.4461, 0.8355], ["O", 0.4229, 0.794, 0.6774], ["Ti", 0.1166, 0.5783, 0.5514], ["Hf", 0.5697, 0.0995, 0.9177], ["O", 0.4216, 0.539, 0.7925], ["O", 0.6365, 0.6286, 0.511]]}, "definitions": "The barrier for holes is the channel's valence edge less the insulator's, and that for electrons is the insulator's conduction edge less the channel's. By our own rule, the glass's valence edge passes over one filled level for every 20 anions, which in oxides usually puts it 0.2 to 0.7 eV under the highest, and with nitrogen can put it further. Its conduction edge passes over up to as many empty levels that are spread over fewer than ten atoms.", "run_times": ["r²SCAN and HSE06 on the channel's crystal in our DFT code (8 atoms): 64 s on 16 vCPUs (AMD EPYC).", "melt, quench and vibrations of the glass with PET-MAD, 6 runs (105 atoms): 894 to 1,101 s each on 4 vCPUs (Intel Xeon).", "r²SCAN relaxation of the glass in our DFT code, 6 runs (105 atoms): 194 to 494 s each on 16 vCPUs (AMD EPYC).", "levels of the glass in our DFT code, once with HSE06 and twice with dielectric-dependent PBE0, 6 runs (105 atoms): 345 to 821 s each on 16 vCPUs (AMD EPYC, Intel Xeon).", "melt and quench of the insulator on the channel with PET-MAD, 10 runs (250 atoms): 486 to 1,178 s each on 16 vCPUs (AMD EPYC, Intel Xeon).", "r²SCAN relaxation of the stack in our DFT code, 10 runs (250 atoms): 453 to 1,025 s each on 16 vCPUs (AMD EPYC, Intel Xeon)."]}